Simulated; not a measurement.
{"formula": "Ti3Ru5P4", "space_group": "Pm", "property": "relaxed structure and formation energy", "method": {"name": "r²SCAN", "program": "dft", "known_error": "On compounds other than oxides and halides in our tests, it missed measured formation enthalpies by 0.06 eV per atom and volumes by 1.6% on average. Its competing phases and elements may have used any of our builds. Put on one zero, their energies agreed within 0.13 meV per atom in nine of ten, but about one magnetic run in fifty ended in another state."}, "notes": ["A learned potential took the relaxation's first steps, and DFT finished it. No distortion of lower symmetry was looked for, except any that an order of spins or orbitals brings, so the crystal may be unstable against one.", "The hull is built from a list of measured and predicted phases of these elements, in the same method. Most of those were relaxed by a learned potential and then loosely by DFT, which in a few left the potential's cell as it was.", "In our tests the cohesive energies of 22 transition metals missed by 0.4 eV per atom on average, and a compound carries its elements' errors in proportion.", "The states at the Fermi level are averaged over about 0.1 eV.", "A label such as Ti1 counts that element's sites, in the structure's order.", "The formation energy is relative to ω-Ti (lower in r²SCAN than its usual form), hcp Ru and black P (measured enthalpies usually start from red P or else from white P, which lies higher).", "Our list of phases has no other structure of this formula, so none was compared."], "structure": {"cell": {"a": 6.175, "b": 3.756, "c": 6.977, "beta": 90.4}, "sites": [["Ti", "1a", 0, 0, 0], ["Ti", "1a", 0.499, 0, 0.1557], ["Ti", "1b", 0.0466, 0.5, 0.6452], ["Ru", "1a", 0.3762, 0, 0.7606], ["Ru", "1a", 0.8763, 0, 0.3876], ["Ru", "1b", 0.1743, 0.5, 0.2628], ["Ru", "1b", 0.5582, 0.5, 0.4905], ["Ru", "1b", 0.6746, 0.5, 0.885], ["P", "1a", 0.2555, 0, 0.4501], ["P", "1a", 0.7503, 0, 0.6962], ["P", "1b", 0.2914, 0.5, 0.9458], ["P", "1b", 0.7907, 0.5, 0.207]], "relaxed_in": "r²SCAN", "before_relaxation": {"source": "a guess, made by putting other elements into another crystal's structure, and relaxing or resizing it with learned potentials", "space_group": "Pm", "cell": {"a": 6.12, "b": 3.783, "c": 6.982, "beta": 90.05}, "sites": [["Ti", "1a", 0, 0, 0], ["Ti", "1a", 0.4984, 0, 0.151], ["Ti", "1b", 0.0446, 0.5, 0.6346], ["Ru", "1a", 0.3717, 0, 0.7528], ["Ru", "1a", 0.8703, 0, 0.3865], ["Ru", "1b", 0.1673, 0.5, 0.2531], ["Ru", "1b", 0.55, 0.5, 0.4827], ["Ru", "1b", 0.6719, 0.5, 0.8802], ["P", "1a", 0.2586, 0, 0.4407], ["P", "1a", 0.7512, 0, 0.6977], ["P", "1b", 0.2895, 0.5, 0.9392], ["P", "1b", 0.7849, 0.5, 0.2017]]}}, "values": {"formation_energy_eV_per_atom": -0.973, "energy_above_hull_meV_per_atom": 0, "cohesive_energy_eV_per_atom": 5.9, "band_gap_eV": 0.0, "states_at_fermi_level_per_eV_per_atom": 0.52, "unenhanced_sommerfeld_coefficient_mJ_per_K2_per_mol_of_atoms": 1.22, "density_g_per_cm3": 7.93, "volume_Å3_per_atom": 13.48, "magnetic_order": "none", "dimensions_of_bonding": 3, "is_polar": true, "nearest_neighbours_Å": {"Ru–P": 2.29, "Ti–P": 2.55}, "neighbours": {"Ti1": "5 P (1 at 2.61, 2 at 2.63 and 2 at 2.70 Å), 6 Ru at 2.82 to 2.87 Å and 4 Ti (2 at 3.12, 1 at 3.26 and 1 at 3.29 Å) [1 more P at 3.50 Å]", "Ti2 and Ti3": "5 P at 2.55 to 2.70 Å, 8 Ru at 2.79 to 3.35 Å and 2 Ti at 3.12 to 3.29 Å [more P from 3.43 Å]", "Ru1 and Ru2": "4 P at 2.29 to 2.38 Å, 4 Ru at 2.77 to 2.89 Å and 4 Ti at 2.80 to 2.88 Å [RuP₄ tetrahedron, angles 98 to 117°]", "Ru3 and Ru5": "4 P at 2.33 to 2.41 Å, 3 Ru at 2.77 to 2.84 Å and 5 Ti at 2.79 to 2.88 Å [RuP₄ tetrahedron, angles 97 to 118°]", "Ru4": "5 P (1 at 2.45, 2 at 2.64 and 2 at 2.66 Å), 6 Ru (2 at 2.81, 2 at 2.84 and 2 at 2.89 Å) and 4 Ti (2 at 3.02, 1 at 3.20 and 1 at 3.35 Å)", "P1": "6 Ru at 2.29 to 2.66 Å and 3 Ti (1 at 2.55 and 2 at 2.66 Å)", "P2": "6 Ru (4 at 2.29 to 2.36 and 2 at 2.64 Å) and 3 Ti (1 at 2.61 and 2 at 2.65 Å)", "P3": "4 Ru (1 at 2.33, 2 at 2.34 and 1 at 2.41 Å) and 5 Ti (1 at 2.58, 2 at 2.63 and 2 at 2.70 Å)", "P4": "5 Ru at 2.32 to 2.45 Å and 4 Ti (2 at 2.62 and 2 at 2.70 Å)"}, "lowest_mixture_of_other_formulas": [{"formula": "TiRu3P2", "space_group": "Pmc2_1", "share_of_atoms": 0.5, "formation_energy_eV_per_atom": -0.829, "structure_is_by_analogy": true}, {"formula": "TiRuP", "space_group": "Pnma", "share_of_atoms": 0.5, "formation_energy_eV_per_atom": -1.111, "structure_is_by_analogy": true}], "energy_above_that_mixture_meV_per_atom": -3}, "notes_on_the_results": {"notes": ["Through its 5 P, Ti1 shares edges with 6 Ti and 6 Ru, and corners with 4 Ti (Ti–P–Ti 138 to 139°) and 12 Ru. Through its 5 P, Ti2 shares edges with 4 Ti and 8 Ru, and corners with 8 Ti (Ti–P–Ti 135 to 139°) and 8 Ru. Through its 5 P, Ti3 shares edges with 4 Ti and 8 Ru, and corners with 4 Ti (Ti–P–Ti 135 to 136°) and 12 Ru. Through its 4 to 5 P, each Ru shares edges with 4 to 5 Ti and 3 to 8 Ru, and corners with 5 to 8 Ti and 8 to 11 Ru (Ru–P–Ru 107 to 142°).", "The relaxed crystal is itself among the listed phases, one built by analogy with a form of Ti₃Fe₅P₄.", "No lower state came from starting with parallel or opposed spins."]}, "run_times": {"relaxation_and_ground_state": ["The learned potential PET-MAD, first guess at the structure, which DFT may not use (12 atoms): 19 s on 4 vCPUs (AMD EPYC).", "r²SCAN single point, 6 runs (12 atoms): from 17 s (224 k-points, light settings) to 35 s (60 k-points, spin-polarised) on 4 vCPUs (AMD EPYC), summing to 2.3 min.", "r²SCAN single point, 9 runs: from 14 s (12 atoms, 210 k-points, spin-polarised, light settings) to 65 s (24 atoms, 120 k-points, spin-polarised, light settings) on 16 vCPUs (AMD EPYC), summing to 4.1 min.", "r²SCAN relaxation (12 atoms, 224 k-points, 6 steps): 22 s on 16 vCPUs (AMD EPYC).", "r²SCAN single point with band energies (12 atoms, 280 k-points, bands at 378 k-points): 26 s on 16 vCPUs (AMD EPYC).", "Together these used 88 vCPU-minutes."]}}